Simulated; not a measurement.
{"formula": "Pb2SnS2Cl2", "space_group": "C2/m", "property": "effective masses", "method": {"name": "r²SCAN+rVV10 without spin–orbit coupling or phonons, as the bare bands' conductivity masses, averaged over each edge's carriers at 300 K", "program": "The DFT code and BoltzTraP2 26.3.1", "known_error": "Without spin–orbit coupling, masses in compounds of Tl, Pb, Bi, Po or At can be far off, and in our tests on two lead chalcogenides were about four times the measured ones or more."}, "notes": ["A carrier's mass is the harmonic mean over directions.", "The distance to the next band is the least at one k-point, among the states within 0.1 eV of the edge.", "Spin–orbit coupling on its heavy atoms can change the masses markedly.", "Coordinates of k are in the reciprocal axes of the conventional cell.", "The remaining notes are on the crystal's structure and ground state.", "Without spin–orbit coupling, the gap in r²SCAN+rVV10 of a compound of Pb, Bi or Po can be far wider than the real one, as it is in PbTe and Bi₂Te₃.", "With spin–orbit coupling a gap in r²SCAN+rVV10 is usually too narrow, so it needn't be nearer the real one than the gap without."], "caution": "Some of these results are doubtful; see the notes after them.", "values": {"electron_mass_mₑ": 0.45, "electron_masses_by_direction_mₑ": {"along b": 0.3, "at 12° from [10−1]": 0.45, "at 25° from [101]": 0.9}, "electron_mass_within_layers_mₑ": 0.45, "electron_density_of_states_mass_mₑ": 0.9, "effective_density_of_conduction_states_at_300_K_per_cm3": 2.2e+19, "conduction_bottom_at": "near k = (0.02, 0, 0.28)", "distance_to_the_next_conduction_band_eV": 0.5, "hole_mass_mₑ": 0.88, "hole_masses_by_direction_mₑ": {"at 7° from the normal to the bc plane": 0.39, "along b": 2.4, "at 7° from c": 2.5}, "hole_mass_within_layers_mₑ": 0.98, "hole_density_of_states_mass_mₑ": 1.9, "effective_density_of_valence_states_at_300_K_per_cm3": 6.8e+19, "valence_top_at": "near k = (0, 0.05, 0.5)", "distance_to_the_next_valence_band_eV": 1.08}, "structure": {"cell": {"a": 14.489, "b": 4.095, "c": 7.568, "beta": 115.11}, "sites": [["Pb", "4i", 0.1551, 0, 0.5782], ["Sn", "2a", 0, 0, 0], ["S", "4i", 0.2081, 0, 0.2648], ["Cl", "4i", 0.4766, 0, 0.2423]], "relaxed_in": "r²SCAN+rVV10", "starting_structure": "a calculated one from the Alexandria database"}, "ground_state": {"method": "r²SCAN+rVV10", "program": "dft", "energy_above_hull_meV_per_atom": 116, "magnetic_order": "none"}, "notes_on_the_results": {"notes": ["HSE06 puts the conduction bottom at zone-boundary point k = (1, 0, −0.5), so the electrons' masses may differ from these."]}, "run_times": {"this_property": ["r²SCAN+rVV10 single point with band energies, 2 runs (7 atoms, 48 k-points): 6 s (bands at 2 k-points) and 14 s (bands at 86 k-points) on 4 vCPUs (Intel Xeon).", "r²SCAN+rVV10 single point with band energies, 4 runs (7 atoms, 48 k-points): from 7 s (bands at 320 k-points) to 14 s (bands at 259 k-points) on 16 vCPUs (Intel Xeon), summing to 41 s.", "BoltzTraP2, band interpolation and Boltzmann transport (7 atoms, 3 bands, 592 irreducible k-points): 6 s on 4 vCPUs (Intel Xeon).", "Together these used 13 vCPU-minutes."]}}